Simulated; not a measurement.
{"title": "Br* + H* → HBr(g), at two neighbouring atoms of a step's edge (C–Br and C–H) on otherwise H-covered 4H-SiC(0001) with bilayer steps", "sort": "recombinative desorption", "process": "epitaxy on 4H-SiC from the vapour, or its doping, pretreatment or contamination", "equation": "Br* + H* → HBr(g)", "surface": "H-covered 4H-SiC(0001) with bilayer steps: the face that ends in Si, with a strip of the top bilayer, four zigzag chains wide, that runs along ⟨11-20⟩ and repeats every eight. The slab is two atomic layers thinner between the strips. The site is at the edge that ends in atoms with one dangling bond each. At the other edge, a top atom of Si is bonded to the lower terrace, and one of C bears two H. The terraces are far narrower than an off-axis wafer's, and only one of the polytype's two sorts of bilayer is on top. Each dangling bond bears H, except at the reacting site. The site is two neighbouring atoms of a step's edge (C and C), of which the first bears Br and the second H. In the equation, * marks a group on the surface.", "series": [{"series": "recombinative desorption, as the face changes (reaction: Br* + H* → HBr(g); crystal: 4H-SiC; cover of the other sites: H)", "what_changes": "the face", "here": "(0001) with bilayer steps, at two neighbouring atoms of a step's edge (C–Br and C–H)"}, {"series": "recombinative desorption, as the reaction changes (crystal: 4H-SiC; face: (0001) with bilayer steps; cover of the other sites: H; site: two neighbouring atoms of a step's edge)", "what_changes": "the reaction", "here": "Br* + H* → HBr(g), at two neighbouring atoms of a step's edge (C–Br and C–H)"}, {"series": "recombinative desorption, as the site changes (reaction: Br* + H* → HBr(g); crystal: 4H-SiC; face: (0001) with bilayer steps; cover of the other sites: H)", "what_changes": "the site", "here": "at two neighbouring atoms of a step's edge (C–Br and C–H)"}], "method": {"slab": "The slab has 6 atomic layers, and was built at the bulk's r²SCAN+rVV10 lattice constants. Its lowest two layers are held, as is the underside's ending of H. The top's reconstruction and cover were chosen, and weren't tested against others. For this record DFT relaxed all but the 96 held atoms of the slab's 224 (Si₈₀C₈₀H₆₃Br), in a periodic cell of 12.30 by 21.30 Å at 90° (2.62 nm²) that is 20 Å high.", "dft": "Plane-wave PAW DFT in our DFT code, with a cutoff of 510 eV (around which the plane waves fade out), the single k-point (0.25, 0.25), Gaussian smearing of 0.02 eV and a dipole correction. Each gas is one molecule in a box, at the same cutoff. Structures were converged on r²SCAN+rVV10's own forces, to 0.03 eV/Å unless a doubt says otherwise, by our optimiser, in which a learned potential only chooses the next point. Each energy is then a single point with a search for lower electronic states, magnetic ones included. The values in HSE06-D3(BJ), rev-vdW-DF2, RPBE and ωB97M-V are such single points on r²SCAN+rVV10's structures, and not those methods' own minima or saddles. RPBE has no dispersion term, so can put a state that dispersion binds, as it does a large adsorbed molecule, far too high. The values on a finer k-mesh are single points on the same structures. VASP 6.6.1 repeated r²SCAN+rVV10's single points, with its own PAW datasets and a cutoff of 600 eV.", "search": "Paths were searched with the potential PET-MAD (PET-MAD-S 1.6, learned from r²SCAN without spin), with D3(BJ) added. From 1 choice of reacting atoms it relaxed 80 poses with the bonds half made, tried to climb from 1 of them to saddles, and drove the bonds from 10 other starts, and found 10 paths, repeats included. One of the lowest paths was then tried in DFT. A lower path, or another reaction altogether, may exist.", "zero_point_terms": "They are harmonic, from the vibrations of 12 atoms at and around the reacting bonds, with all the others held. Each is for r²SCAN+rVV10's own states, and needn't suit a method whose value is between others.", "warnings": "The optimiser's points go through the program's interface for dynamics, which can warn of a trajectory's energy whenever the search jumps to an unrelated structure. A real change of electronic state at a given structure shows against its single point, and is then listed as a doubt."}, "known_errors": ["This sort of step missed our check against measurements. Against 6 measured barriers to the desorption of H₂ from Si, Ge and diamond, and of HCl and HBr from Ge, with zero-point terms added and the lowest of our mechanisms for each, r²SCAN+rVV10 was off by 0.33 eV on average (15% of their mean size), and too high in 4. On the same structures the error was 0.34 eV (15%) in HSE06-D3(BJ), 0.43 eV (19%) in rev-vdW-DF2, 0.49 eV (21%) in RPBE. Of 8 differences over 0.3 eV between those cases, r²SCAN+rVV10 had the right sign in 8, and was off by 0.63 eV (39%) on average. Most of the references rest on desorption peaks with an assumed prefactor, and are uncertain by about 15%. The largest misses, on diamond, are each for one mechanism. ", "In 94 random steps of this kind, a second search with two to four times the tries found a path more than 0.1 eV lower, or one with no barrier, in 6, where barriers averaged 1.0 eV. Six slower ones hadn't ended, and neither search can find a mechanism that wasn't among its routes.", "On our structures, mostly of non-metals, VASP's single points repeated 133 of r²SCAN+rVV10's barriers to 0.008 eV on average (1% of their mean size), and 159 reaction energies to 0.012 eV (1%). A finer k-mesh moved such values by under 0.01 eV on average (under 1%), and by 0.17 eV at most.", "Energies are electronic ones, extrapolated to no smearing, with no zero-point, thermal or entropy terms and no spin–orbit coupling. They hold for this slab and coverage, and the slab's size wasn't varied for this case."], "doubts": ["Some of these results are doubtful; see the notes after them."], "reacting_bonds": {"site_and_mechanism": "the two groups join and leave", "bonds_to_form": ["Br224–H223"], "bonds_to_break": ["C31–H223"], "bonds_free_to_break_or_stay": ["C30–Br224"]}, "outcome": "No saddle was found. The atoms were dragged into the product's bonding, and fell out of it when they were let go. So as far as it was followed, the step needs only the rise to the products apart. The rest of the way to the gas wasn't calculated.", "values": [{"quantity": "rise with no saddle", "definition": "The energy of the products apart less that of the surface before the step. r²SCAN+rVV10 found no saddle on the way. The other methods didn't test for one.", "eV": {"r²SCAN+rVV10": 3.08, "HSE06-D3(BJ)": 3.42, "rev-vdW-DF2": 3.24, "RPBE": 2.51, "ωB97M-V": 3.56, "r²SCAN+rVV10 on a finer k-mesh": 3.08, "r²SCAN+rVV10 in VASP": 3.07}, "agreement": "The slab's 4 methods with dispersion span 0.48 eV, or 16% of r²SCAN+rVV10's value.", "zero_point_term_to_add_eV": {"r²SCAN+rVV10": -0.18}}, {"quantity": "reaction energy", "definition": "The energy of the products apart less that of the surface before the step. It's negative where the step releases energy. The surface after is the lowest of 2 relaxed forms.", "eV": {"r²SCAN+rVV10": 3.08, "HSE06-D3(BJ)": 3.42, "rev-vdW-DF2": 3.24, "RPBE": 2.51, "ωB97M-V": 3.56, "r²SCAN+rVV10 on a finer k-mesh": 3.08, "r²SCAN+rVV10 in VASP": 3.07}, "agreement": "The slab's 4 methods with dispersion agree on the sign, and span 0.48 eV, or 16% of r²SCAN+rVV10's value. RPBE, without dispersion, has the same sign as r²SCAN+rVV10.", "zero_point_term_to_add_eV": {"r²SCAN+rVV10": -0.18}}], "states": {"about": "All of these are r²SCAN+rVV10's, unless a key names another method. An atom's number is its place in the cell, and a bonded neighbour is any atom within about 1.3 times the sum of the covalent radii, which at a saddle can be a mere contact. Energies count from the surface before the step, with any arriving gas far away. Stiff vibrations are the harmonic ones above 1300 cm⁻¹, of the atoms around the reacting bonds alone. Bader's charges are left out where their basins were doubtful, and on a slab with covalent bonds between like atoms, where their signs can mislead. Löwdin's are on another scale, and are too positive by the electrons that their orbitals miss, as their mean shows. Atoms' moments are Hirshfeld's. A slab's gap and edges are those of the whole thin slab at its k-points, surface states and underside included, so they aren't the material's own. Those points omit Γ, so they can overstate even the slab's gap, and serve only to compare states. Where a molecule has no bound empty level, its LUMO is a state of its box. The dipole is the whole cell's, and is positive where its positive end is on top.", "in_order": [{"state": "the surface before the step", "is": "a minimum", "energy_eV": 0.0, "lengths_Å": {"Br224–H223": 3.2, "C31–H223": 1.1, "C30–Br224": 2.01}, "stiff_vibrations_per_cm": [2176, 2198, 2204, 3019], "bonded_neighbours_Å": {"C30": "Si14 1.88, Si15 1.88, Si46 1.92, Br224 2.01", "C31": "H223 1.10, Si15 1.87, Si16 1.88, Si47 1.88", "H223": "C31 1.10", "Br224": "C30 2.01"}, "loewdin_charges_e": {"C30": -0.75, "C31": -0.95, "H223": 0.22, "Br224": 0.0, "mean of all atoms": 0.04}, "gap_eV": {"r²SCAN+rVV10": 3.32, "HSE06-D3(BJ)": 3.95}, "band_edges_from_the_vacuum_eV": {"r²SCAN+rVV10": {"highest_filled": -6.0, "lowest_empty": -2.68}, "HSE06-D3(BJ)": {"highest_filled": -6.38, "lowest_empty": -2.43}}, "dipole_e_Å": -2.45}, {"state": "the path's start", "is": "a minimum", "energy_eV": 0.0, "lengths_Å": {"Br224–H223": 3.2, "C31–H223": 1.1, "C30–Br224": 2.01}}, {"state": "the path's end", "is": "no minimum, but the point to which the atoms were dragged", "energy_eV": 1.98, "lengths_Å": {"Br224–H223": 1.88, "C31–H223": 1.51, "C30–Br224": 2.03}}, {"state": "the surface after the step", "is": "a minimum", "stiff_vibrations_per_cm": [2179, 2180, 2191], "bonded_neighbours_Å": {"C30": "Si15 1.84, Si14 1.85, Si46 1.85", "C31": "Si15 1.84, Si16 1.85, Si47 1.85"}, "loewdin_charges_e": {"C30": -0.78, "C31": -0.78, "mean of all atoms": 0.04}, "moments_muB": {"cell": 2.0, "C31": 0.61, "C30": 0.61, "Si15": 0.11}, "gap_eV": {"r²SCAN+rVV10": 1.62, "HSE06-D3(BJ)": 2.3}, "band_edges_from_the_vacuum_eV": {"r²SCAN+rVV10": {"highest_filled": -5.94, "lowest_empty": -4.33}, "HSE06-D3(BJ)": {"highest_filled": -6.32, "lowest_empty": -4.02}}, "dipole_e_Å": -2.42}, {"state": "the leaving gas", "is": "a molecule of HBr", "lengths_Å": {"Br224–H223": 1.42}, "stiff_vibrations_per_cm": [2638], "bonded_neighbours_Å": {"H223": "Br224 1.42", "Br224": "H223 1.42"}, "loewdin_charges_e": {"H223": 0.22, "Br224": -0.14, "mean of all atoms": 0.04}, "homo_lumo_gap_eV": {"r²SCAN+rVV10": 6.8, "HSE06-D3(BJ)": 7.31}}]}, "structures": {"about": "Positions in Å of the reacting groups and the atoms that hold them, with the vacuum along +z. The slab is periodic in its plane, so two bonded atoms may be printed a cell apart. The minima and saddles are r²SCAN+rVV10's.", "the path's start": "Si14 3.05 8.71 12.78; Si15 6.17 8.71 12.78; Si16 9.23 8.76 12.76; C30 4.61 9.57 12.18; C31 7.68 9.62 12.13; Si46 4.61 9.77 10.27; Si47 7.69 9.74 10.25; H223 7.66 10.63 12.57; Br224 4.61 11.20 13.35", "the surface after the step": "Si14 3.06 8.78 12.76; Si15 6.15 8.79 12.77; Si16 9.24 8.78 12.76; C30 4.61 9.50 12.06; C31 7.69 9.50 12.06; Si46 4.61 9.75 10.23; Si47 7.69 9.75 10.23"}, "notes_on_the_results": {"doubts": ["The total spin changes between the path's end and the products apart. The crossing between the spin states wasn't calculated, and may lie higher or slow the step.", "The products apart have unpaired spins, which the path's end lacks, and the stretch on which those unpair wasn't calculated."]}, "run_times": ["relaxations with the learned potential PET-MAD and D3(BJ) (224 atoms): 73 s on 8 vCPUs (AMD EPYC).", "search for the step's paths with the learned potential PET-MAD and D3(BJ) (224 atoms): 942 s on 16 vCPUs (AMD EPYC).", "r²SCAN+rVV10 relaxation in our DFT code, with the learned potential PET-MAD choosing the steps, 5 runs (222 to 224 atoms): 77 to 428 s each on 16 vCPUs (AMD EPYC).", "r²SCAN+rVV10 single point in our DFT code, with a search for lower electronic states, 8 runs (222 to 224 atoms): 158 to 512 s each on 16 vCPUs (AMD EPYC, Intel Xeon).", "r²SCAN+rVV10 search for saddles and their ends in our DFT code, with the learned potential PET-MAD choosing the steps (224 atoms): 2,261 s on 16 vCPUs (Intel Xeon).", "r²SCAN+rVV10 relaxation of a molecule in our DFT code, with the learned potential PET-MAD choosing the steps (2 atoms): 44 s on 8 vCPUs (Intel Xeon).", "r²SCAN+rVV10 single point of a molecule in our DFT code, with a search for lower electronic states, 2 runs (2 atoms): 33 to 45 s each on 8 vCPUs (AMD EPYC, Intel Xeon).", "rev-vdW-DF2 single point of a molecule in our DFT code, with a search for lower electronic states (2 atoms): 21 s on 8 vCPUs (AMD EPYC).", "RPBE single point of a molecule in our DFT code, with a search for lower electronic states (2 atoms): 18 s on 8 vCPUs (AMD EPYC).", "HSE06-D3(BJ) single point of a molecule in our DFT code, with a search for lower electronic states (2 atoms): 29 s on 8 vCPUs (AMD EPYC).", "ωB97M-V single point of a molecule in our DFT code, with a search for lower electronic states (2 atoms): 65 s on 8 vCPUs (AMD EPYC).", "rev-vdW-DF2 single point in our DFT code, with a search for lower electronic states, 2 runs (222 to 224 atoms): 127 to 355 s each on 16 vCPUs (AMD EPYC).", "RPBE single point in our DFT code, with a search for lower electronic states, 2 runs (222 to 224 atoms): 73 to 222 s each on 16 vCPUs (AMD EPYC).", "HSE06-D3(BJ) single point in our DFT code, with a search for lower electronic states, 2 runs (222 to 224 atoms): 27 to 29 s each on one H200.", "ωB97M-V single point in our DFT code, with a search for lower electronic states, 2 runs (222 to 224 atoms): 78 to 85 s each on one H200.", "r²SCAN+rVV10 single point in our DFT code, with a search for lower electronic states (224 atoms): 454 s on 32 vCPUs (AMD EPYC).", "r²SCAN+rVV10 single point in our DFT code, with a search for lower electronic states (222 atoms): 564 s on 60 vCPUs (AMD EPYC).", "r²SCAN+rVV10 force constants by finite differences in our DFT code, 2 runs (222 to 224 atoms): 1,603 to 2,056 s each on 16 vCPUs (AMD EPYC).", "r²SCAN+rVV10 force constants by finite differences in our DFT code (2 atoms): 53 s on 8 vCPUs (AMD EPYC)."]}